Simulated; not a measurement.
{"formula": "La4Te3", "space_group": "C2/m", "property": "magnetic ground state among collinear orders", "method": {"name": "r²SCAN+rVV10", "program": "dft", "known_error": "On metals with no moment on V to Ni or in an f shell in our tests, it told rightly whether a magnet has a net moment or is an antiferromagnet in 4 of 7, gave moments to 7 of 18 that have no magnetic order, and made weak magnets' moments several times too large. Its competing phases and elements may have used any of our builds. Put on one zero, their energies agreed within 0.13 meV per atom in nine of ten, but about one magnetic run in fifty ended in another state."}, "notes": ["The moments are spins alone, and a site's is that within a sphere whose radius is about 0.4 of its atom's shortest bond.", "A label such as La1 counts that element's sites, in the structure's order.", "The values with spin–orbit coupling rest on a further run, with no atom moved and the spins started along c. All the others leave it out."], "caution": "Some of these results are doubtful; see the notes after them.", "values": {"magnetic_order": "antiferromagnetic", "kind_of_order_is_decided_in_this_method": false, "net_moment_μB_per_formula_unit": 0.0, "site_moments_μB": {"La1": [0.21, -0.21]}, "with_spin_orbit": {"sizes_of_spin_moments_μB": {"La": {"from": 0.0, "to": 0.21}}}, "without_it_on_the_same_k_points": {"sizes_of_spin_moments_μB": {"La": {"from": 0.0, "to": 0.21}}}, "list_of_orders": [{"order": "the ground state's order (spins opposed in 1/3 of the La1–La1 pairs at 4.02 Å and none at 11.66 Å)", "energy_meV_per_magnetic_atom": -22}, {"order": "spins opposed in 1/3 of the La1–La1 pairs at 4.02 Å and all at 11.66 Å", "energy_meV_per_magnetic_atom": -21}, {"order": "weak moments", "energy_meV_per_magnetic_atom": -18.5}, {"order": "spins opposed in none of the La1–La1 pairs at 4.02 Å and all at 11.66 Å", "energy_meV_per_magnetic_atom": -6.5}, {"order": "no moments", "energy_meV_per_magnetic_atom": 0}]}, "structure": {"cell": {"a": 7.636, "b": 4.402, "c": 15.055, "beta": 100.05}, "sites": [["La", "4i", 0.1377, 0, 0.3989], ["La", "4i", 0.2872, 0, 0.8679], ["Te", "2a", 0, 0, 0], ["Te", "4i", 0.4256, 0, 0.2661]], "relaxed_in": "r²SCAN+rVV10", "starting_structure": "a calculated one from the Alexandria database"}, "ground_state": {"method": "r²SCAN+rVV10", "program": "dft", "energy_above_hull_meV_per_atom": 74}, "notes_on_the_results": {"notes": ["By their coarse meshes of k-points, the list's energies can be several meV off.", "The crystal's structure is within 0.1 Å of space group R-3m.", "The crystal's relaxation began in space group R-3m with 7 atoms in the primitive cell, and didn't keep that symmetry.", "Another structure of this formula, one from Alexandria in space group I-43d, lies 44 meV per atom below the crystal.", "The magnetic order is undecided, since a start with parallel spins from this structure ends lower. The values are for the lowest order that the search found. Spins are parallel out to 3.90 Å, and opposed in all of the La1–La1 pairs at 3.99 Å and in 2/3 at 4.41 Å. Only some starts reach its moments, and DFT often gives such a metal moments that the real one lacks, so this one's may not be real.", "This is the lowest state, but for one that is told of below, found from ten collinear starts. The list's distances and energies, per magnetic atom, are from rougher runs with fewer k-points, on the structure relaxed from parallel spins. With the two compared states relaxed and with the full k-points, this state lies 76 meV per magnetic atom below parallel spins. The list leaves out further states, from −6.0 up. The atoms that count as magnetic here are half of the La.", "This order ends lower than in the list, after a relaxation that strains the crystal by up to 8.4% and shifts atoms by up to 0.99 Å.", "A start with parallel spins that is relaxed from this order's structure ends 5.6 meV per magnetic atom below it, whether or not its spins stayed parallel, which leaves the order in doubt. So the larger difference holds a change of structure, and isn't only a coupling of the spins."]}}